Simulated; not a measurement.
{"series": "Capture at the (-1/-2) level of F_i in α-quartz SiO₂, alone and with a neighbouring defect", "what_changes": "the neighbour", "about": "These values are gathered from the members' own records, and the series may have further members that aren't given here. A pair of members is compared in the methods that have both. The methods disagree on it if two put it in opposite orders, each by more than any stated margin, and it's otherwise too close to tell if one is within that margin. Signs are counted likewise. A percentage is null where the mean size is within the margin. Agreement between methods doesn't show that they're right.", "quantities": [{"quantity": "the level above the valence band, in eV", "methods_and_checks": ["DFT, in supercells of 120 to 224 sites, with the screened hybrid HSE06, r²SCAN with 1/ε∞ of exact exchange (DD-r²SCAN), the middle-range hybrid HISS and plain r²SCAN. Each has its own band edges and its own curves, along the line between the two charges' minima. A small v is a vacancy. HSE06's levels passed their lab check, missing 55 measured ones, mostly in Si, Ge and GaN, by 0.13 eV on average (10% of the gap), while HISS's and r²SCAN's failed it. HSE06's differences within a host missed by 0.14 eV, nearly their own mean size, its only three in oxides were about 0.4 eV too shallow, and no gate oxide or silicon nitride was checked."], "members": [{"member": "F_i–H_i", "note": "-1 is never the stable charge. Its own record has further notes.", "DD-r²SCAN": 7.2, "HISS": 6.09, "r²SCAN": 4.44}, {"member": "F_O–F_i", "note": "-1 is never the stable charge. Its own record has further notes.", "DD-r²SCAN": 7.91, "HISS": 6.76, "r²SCAN": 5.15}, {"member": "F_i–F_i", "note": "-1 is never the stable charge. Its own record has further notes.", "DD-r²SCAN": 4.85, "HISS": 3.66, "r²SCAN": 2.37}, {"member": "P_Si–F_i", "note": "-1 is never the stable charge. Its own record has further notes.", "DD-r²SCAN": 7.88, "HISS": 6.78, "r²SCAN": 5.14}]}, {"quantity": "the mean of the two charges' relaxation energies, in eV", "methods_and_checks": ["DFT, in supercells of 120 to 224 sites, with the screened hybrid HSE06, r²SCAN with 1/ε∞ of exact exchange (DD-r²SCAN), the middle-range hybrid HISS and plain r²SCAN. Each has its own band edges and its own curves, along the line between the two charges' minima. A small v is a vacancy. These missed their lab check: 20 in HSE06, mostly in GaN, were too large by 0.17 eV on average (53% of their mean), as an offset and not a factor, though changes within a host were good to 28%."], "members": [{"member": "F_i–H_i", "note": "-1 is never the stable charge. Its own record has further notes.", "DD-r²SCAN": 2.49, "HISS": 2.49, "r²SCAN": 2.07}, {"member": "F_O–F_i", "note": "-1 is never the stable charge. Its own record has further notes.", "DD-r²SCAN": 2.49, "HISS": 2.52, "r²SCAN": 2.25}, {"member": "F_i–F_i", "note": "-1 is never the stable charge. Its own record has further notes.", "DD-r²SCAN": 1.8, "HISS": 1.66, "r²SCAN": 0.89}, {"member": "P_Si–F_i", "note": "-1 is never the stable charge. Its own record has further notes.", "DD-r²SCAN": 3.3, "HISS": 3.24, "r²SCAN": 2.75}]}, {"quantity": "the classical barrier to capturing an electron, in eV, where the level is in the gap and the curves give one under 2.5", "methods_and_checks": ["DFT, in supercells of 120 to 224 sites, with the screened hybrid HSE06, r²SCAN with 1/ε∞ of exact exchange (DD-r²SCAN), the middle-range hybrid HISS and plain r²SCAN. Each has its own band edges and its own curves, along the line between the two charges' minima. A small v is a vacancy. These missed their lab check: half of 16 in HSE06 were 0.12 to 2.3 eV where the measured activation energy is under 0.09, so a high one doesn't show that the real capture is slow."], "members": [{"member": "F_i–H_i", "note": "-1 is never the stable charge. Its own record has further notes.", "DD-r²SCAN": 0.1, "HISS": 0.01, "r²SCAN": 0.0}, {"member": "F_O–F_i", "note": "-1 is never the stable charge. Its own record has further notes.", "DD-r²SCAN": 0.0, "HISS": 0.02}, {"member": "F_i–F_i", "note": "-1 is never the stable charge. Its own record has further notes."}, {"member": "P_Si–F_i", "note": "-1 is never the stable charge. Its own record has further notes.", "DD-r²SCAN": 0.02}]}, {"quantity": "the classical barrier to capturing a hole, in eV, where the level is in the gap and the curves give one under 2.5", "methods_and_checks": ["DFT, in supercells of 120 to 224 sites, with the screened hybrid HSE06, r²SCAN with 1/ε∞ of exact exchange (DD-r²SCAN), the middle-range hybrid HISS and plain r²SCAN. Each has its own band edges and its own curves, along the line between the two charges' minima. A small v is a vacancy. These missed their lab check: half of 16 in HSE06 were 0.12 to 2.3 eV where the measured activation energy is under 0.09, so a high one doesn't show that the real capture is slow."], "members": [{"member": "F_i–H_i", "note": "-1 is never the stable charge. Its own record has further notes. HSE06's is not found, as too few points count."}, {"member": "F_O–F_i", "note": "-1 is never the stable charge. Its own record has further notes. HSE06's is not found, as too few points count. r²SCAN's rests on an extended curve."}, {"member": "F_i–F_i", "note": "-1 is never the stable charge. Its own record has further notes. HSE06's is not found, as the level stops moving. HISS's rests on an extended curve. In HSE06 the carrier moves to other atoms on the way to the valence band, and the curves follow it."}, {"member": "P_Si–F_i", "note": "-1 is never the stable charge. Its own record has further notes. HSE06's is over 2.5."}]}]}